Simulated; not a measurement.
{"formula": "Rb3Tl2US6", "space_group": "C2/m", "property": "orbital make-up of the electronic states", "method": {"name": "r²SCAN+rVV10, with Löwdin's projections of the states", "program": "our DFT code", "known_error": "In our tests on 61 crystals, our DFT code and VASP agreed within 0.05 eV on a centre and 1 point on a share nine times in ten, but another choice of orbitals often changes a share by 10 to 60% of itself, and typically moves a centre by 0.1 eV, or by 0.3 for an early metal's d and 0.7 for a metal's p."}, "notes": ["Our DFT code projects the states on free atoms' orbitals, made orthogonal by Löwdin's method, and our own script averages over energy, so counts and shares are approximate.", "A shell's centre is the mean energy of the middle 80% of its filled states, over all its element's atoms, and its marks are the means around their 10% and 90% points. Its count includes its share of the bonds, so a formally empty shell has one too.", "Energies are from the Fermi level, and states are counted down to −12 eV, or −17 for Rb 4p, Tl 6s, Tl 6p, U 6d and S 3p. A shell may have gaps between its marks, so its centre is a mean and needn't be a level. Weight in a distant band can pull a mark far out, and the centre too.", "In reality the 5f states of U are much changed by spin–orbit coupling and by correlation, which are left out, so their figures are only a rough guide.", "Densities of states are of both spins, and are converged to about 5%, except beside narrow peaks and in dips. Those at the Fermi level are averaged over about 0.1 eV, so beside a steep edge they take in its tail.", "The empty d shell of Rb isn't projected on, though those of Ca, Sr and Ba are. So the other atoms' figures take in part of that weight, and can read up to about a fifth higher than they would beside one of those three.", "The rest of the states lies in shells that aren't named, such as most elements' outer s, or in no orbital, as between the atoms. Most metals' empty p shells aren't projected on, so their neighbours' counts and shares take in part of that weight.", "The d shell of U is wide enough to take in part of the neighbours' states, so its weight in the filled states and at the Fermi level can be too high.", "These states are calculated without spin–orbit coupling, which would split Rb 4p and Tl 6p.", "The remaining notes are on the crystal's structure and ground state.", "A partly filled 5f shell has several states in r²SCAN, and a calculation can end in one that is up to 0.1 eV per atom above the lowest, with another gap and another ranking of the magnetic orders.", "The ground state's moments on uranium are the spins alone, without the orbital moments that spin–orbit coupling brings. The real moments on uranium, and their order, may be quite different, or they may vanish.", "r²SCAN puts the filled 5f levels of uranium too high and the empty ones too low, which can close a gap, and then makes its magnetic order unreliable."], "caution": "The crystal's structure or ground state is in some doubt; see the notes after the results.", "values": {"filled_shells": {"Rb 4p": {"electrons_per_atom": 6.0, "centre_eV": -10.71, "lower_mark_eV": -11.2, "upper_mark_eV": -10.4}, "Tl 6s": {"electrons_per_atom": 1.7, "centre_eV": -4.07, "lower_mark_eV": -5.9, "upper_mark_eV": -0.2}, "Tl 6p": {"electrons_per_atom": 1.1, "centre_eV": null, "lower_mark_eV": null, "upper_mark_eV": -1.5}, "U 6d": {"electrons_per_atom": 2.9, "centre_eV": null, "lower_mark_eV": null, "upper_mark_eV": -1.1}, "U 5f": {"electrons_per_atom": 2.7, "centre_eV": -1.31, "lower_mark_eV": -2.4, "upper_mark_eV": -0.2}, "S 3p": {"electrons_per_atom": 4.6, "centre_eV": -1.89, "lower_mark_eV": -3.5, "upper_mark_eV": -0.8}}, "states_at_the_fermi_level_per_eV_per_atom": 0.24, "mean_states_per_eV_per_atom_in_ranges_from_the_fermi_level": {"−1.5 to 0 eV": 0.82, "−0.3 to 0 eV": 0.47, "0 to 0.3 eV": 0.25, "0 to 1.5 eV": 0.45}, "shares_at_the_fermi_level_percent": {"S 3p": 36, "U 5f": 29, "Tl 6s": 27, "U 6d": 4, "Tl 6p": 1, "the rest": 4}, "states_at_the_fermi_level_per_eV_per_atom_of_its_element": {"Tl 6s": 0.39, "Tl 6p": 0.009, "U 6d": 0.12, "U 5f": 0.83, "S 3p": 0.17}}, "structure": {"cell": {"a": 7.384, "b": 12.66, "c": 7.751, "beta": 107.84}, "sites": [["Rb", "2a", 0, 0, 0], ["Rb", "4g", 0, 0.3169, 0], ["Tl", "4h", 0, 0.1634, 0.5], ["U", "2d", 0, 0.5, 0.5], ["S", "4i", 0.2825, 0, 0.7061], ["S", "8j", 0.2107, 0.3542, 0.6964]], "relaxed_in": "r²SCAN+rVV10", "starting_structure": "a calculated one from the Alexandria database"}, "ground_state": {"method": "r²SCAN+rVV10", "program": "our DFT code", "energy_above_hull_meV_per_atom": 60, "magnetic_order": "ferromagnetic", "kind_of_order_is_decided_in_this_method": false}, "notes_on_the_results": {"notes": ["Part of Tl 6p lies far down, among the s bands, which pull its lower mark down to −12.0 eV, and can pull its centre too, which comes out at −4.38 eV, so neither is given as a value.", "Part of U 6d lies far down, among the s bands, which pull its lower mark down to −12.2 eV, and can pull its centre too, which comes out at −4.52 eV, so neither is given as a value.", "Within 1.5 eV of the Fermi level the density of states, per eV and atom and averaged over about 0.1 eV, is highest (2.17) at −1.40 eV. It stays above half of that from −1.73 to −1.27 eV, which reaches beyond those 1.5 eV. Unaveraged, it is under 0.002, as in a gap or a very light band, from about +0.43 to +0.73 eV.", "The remaining notes are on the crystal's structure and ground state.", "The magnetic order is undecided, since the lowest states are too close to rank with confidence. DFT often gives a metal weak moments that the real one lacks, so this one's may not be real.", "Spin–orbit coupling takes the ground state's density of states at the Fermi level from 0.24 to 0.31 per eV per atom."]}, "run_times": {"this_property": ["Our DFT code, r²SCAN+rVV10 single point with density of states (12 atoms, 180 k-points, 1,089-point k-mesh for the density of states, spin-polarised): 3.4 min on 16 vCPUs (Intel Xeon)."]}}